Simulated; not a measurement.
{"formula": "PbLa3O6", "space_group": "R-3", "property": "band gap", "method": {"name": "HSE06, without phonons or spin–orbit coupling, but for the values that name the coupling", "program": "dft", "known_error": "In our tests on 150 semiconductors to which it gave 1 to 4 eV, HSE06 missed the measured gap by 0.3 eV on average, and was up to about 1 eV too narrow in ionic ones."}, "notes": ["HSE06's band edges were sought on its k-mesh, at points where the ground state's bands lie at or near their edges, and where its own levels pointed to a narrower gap. So a place that symmetry doesn't fix is usually taken from those bands, and is only rough.", "The change that spin–orbit coupling makes to the gap is from HSE06 made self-consistent with it.", "Coordinates of k are in the reciprocal axes of the conventional cell."], "values": {"band_gap_eV": 2.93, "gap_type": "indirect", "valence_top_at": "near k = (0.08, 0.67, 0.57)", "conduction_bottom_at": "Γ", "least_direct_gap_eV": 3.09, "least_direct_gap_at": "Γ", "band_gap_with_spin_orbit_eV": 2.93, "least_direct_gap_with_spin_orbit_eV": 3.1}, "structure": {"cell": {"a": 10.387, "c": 11.574}, "sites": [["Pb", "3a", 0, 0, 0], ["Pb", "3b", 0, 0, 0.5], ["La", "18f", 0.0403, 0.2673, 0.2042], ["O", "18f", 0.0288, 0.1808, 0.8836], ["O", "18f", 0.0354, 0.2384, 0.4054]], "relaxed_in": "r²SCAN", "starting_structure": "a calculated one from the Alexandria database"}, "ground_state": {"method": "r²SCAN", "program": "dft", "energy_above_hull_meV_per_atom": 45, "band_gap_eV": 2.23, "band_gap_with_spin_orbit_eV": 2.23, "magnetic_order": "none"}, "run_times": {"this_property": ["HSE06 single point with band energies (20 atoms, 32 k-points, bands at 1 k-point): 26 s on 16 vCPUs (AMD EPYC).", "HSE06 single point with band energies (20 atoms, 3×3×3 k-mesh, bands at 1 k-point): 26 s on 16 vCPUs (Intel Xeon).", "HSE06+SOC single point with band energies (20 atoms, 3×3×3 k-mesh, bands at 1 k-point): 2.6 min on 32 vCPUs (Intel Xeon).", "Together these used 97 vCPU-minutes."]}}